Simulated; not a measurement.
{"material": "amorphous Ho₀.₆Hf₀.₄O₁.₇ on GaN", "family": "amorphous insulators on GaN and silicon carbide", "design": {"channel": "GaN", "host": "Ho", "guest": "Hf", "share": 0.4, "nitrogen": 0}, "what": "one periodic stack of amorphous Ho₀.₆Hf₀.₄O₁.₇ and GaN(0001), with two interfaces", "formula": "Ga120Hf16Ho24H18N120O77", "method": "Quenched from the melt with the learned potential PET-MAD, and partly relaxed in r²SCAN (our DFT code) with the channel's inner planes held. The barriers use this stack's line-up, HSE06 edges for the channel, and dielectric-dependent PBE0 edges for the vibrating glass. The channel is two mirrored halves, whose backs are capped with hydrogen and face each other across a gap.", "check_against_measurements": {"summary": "Barriers for holes were compared with 18 photoemission values from three groups, mostly of simple oxides on GaN. A change of insulator within one group's values was 0.63 eV off, against 1.03 eV for predicting no change, but among the metal oxides alone it was hardly better than predicting no change. Barriers for electrons failed the same check (1.6 eV off, no better than no change), and oxynitrides, the interface's own dipole and the other properties are unchecked.", "properties": {"barrier for holes": {"bar": "missed, with an error in a change of 0.63 eV, where 0.5 was allowed and predicting no change gives 1.03", "least_change_taken_as_resolved": "0.65 eV"}}, "failed": {"barrier for electrons": "an error in a change of 1.63 eV, against a bar of 0.50 and 1.60 for predicting no change"}}, "known_limit": "Against 12 measured cases on GaN and SiC, ten of this method's conduction edges were within about 0.8 eV, as often high as low. MgO's was about 3 eV too low, and that of an oxide of Al and Ti 1.5 eV too high. So a change in the barrier for electrons between insulators was no better than predicting none. Where our DFT code holds a lanthanide's 4f shell in the core, it uses pslibrary's PAW files with an added f projector. That projector was set by agreement with VASP, so a repeat in VASP isn't wholly independent.", "caveats": ["The learned potential treated Ho as Y. DFT has Ho with its 4f shell in the core, so the edges leave out any 4f levels.", "By our own rule, a cell is partly crystallised if its cations' strongest Bragg peak is over half a perfect crystal's. Glassy ones have 0.15 to 0.4 of it, and some lie between.", "The hybrid's gaps of these glasses can miss those of real films by about 2 eV either way. Silica's is 9.9 eV against a measured 8.9 (Afanas'ev and Stesmans, 2000), and MgO's barriers on GaN are 2.3 eV for holes and 0.1 for electrons, against a measured 1.2 and 2.8 (Supardan and colleagues, 2019)."], "quench_ps": 13.8, "partly_crystallised": false, "strongest_bragg_peak_of_the_cations": 0.309, "barriers_ev": {"electrons": 1.435, "holes": 1.428}, "r2scan_gap_at_one_k_point_ev": 2.318, "largest_force_left_ev_angstrom": 0.258, "structure_from_learned_potential": {"lattice_angstrom": [[9.567, 5.524, 0.0], [-9.567, 5.524, 0.0], [0.0, 0.0, 45.875]], "sites_fractional": [["Ga", 0.9976, 0.4968, 0.61], ["Ga", 0.1704, 0.8285, 0.6126], ["Ga", 0.9958, 0.9999, 0.6136], ["Ga", 0.1659, 0.3321, 0.6121], ["Ga", 0.3333, 0.6644, 0.6106], ["Ga", 0.3248, 0.1561, 0.6112], ["Ga", 0.4967, 0.4931, 0.6093], ["Ga", 0.6639, 0.8308, 0.6093], ["Ga", 0.4988, 0.0023, 0.6098], ["Ga", 0.6657, 0.3337, 0.6112], ["Ga", 0.8342, 0.6633, 0.6129], ["Ga", 0.8279, 0.1656, 0.6135], ["N", 0.1652, 0.6628, 0.597], ["N", 0.3299, 0.9945, 0.5966], ["N", 0.1603, 0.1633, 0.5978], ["N", 0.3318, 0.4981, 0.5968], ["N", 0.4988, 0.8337, 0.5972], ["N", 0.4952, 0.3238, 0.5973], ["N", 0.6676, 0.6644, 0.5977], ["N", 0.8315, 0.0005, 0.5983], ["N", 0.6665, 0.1677, 0.5974], ["N", 0.8315, 0.499, 0.597], ["N", 0.0016, 0.8335, 0.6002], ["N", 0.9962, 0.3278, 0.5984], ["Ga", 0.1666, 0.6667, 0.5548], ["Ga", 0.3326, 0.9993, 0.5546], ["Ga", 0.1655, 0.1662, 0.5553], ["Ga", 0.3327, 0.4996, 0.5547], ["Ga", 0.4996, 0.8334, 0.5546], ["Ga", 0.4994, 0.3313, 0.5548], ["Ga", 0.6674, 0.6662, 0.5549], ["Ga", 0.8341, 0.0011, 0.5554], ["Ga", 0.6673, 0.1671, 0.5549], ["Ga", 0.8329, 0.5001, 0.5547], ["Ga", 0.0006, 0.8338, 0.5562], ["Ga", 0.9995, 0.332, 0.5554], ["N", 0.0, 0.5, 0.541], ["N", 0.1667, 0.8333, 0.541], ["N", 0.0, 0.0, 0.541], ["N", 0.1667, 0.3333, 0.541], ["N", 0.3333, 0.6667, 0.541], ["N", 0.3333, 0.1667, 0.541], ["N", 0.5, 0.5, 0.541], ["N", 0.6667, 0.8333, 0.541], ["N", 0.5, 0.0, 0.541], ["N", 0.6667, 0.3333, 0.541], ["N", 0.8333, 0.6667, 0.541], ["N", 0.8333, 0.1667, 0.541], ["Ga", 0.0, 0.5, 0.4984], ["Ga", 0.1667, 0.8333, 0.4984], ["Ga", 0.0, 0.0, 0.4984], ["Ga", 0.1667, 0.3333, 0.4984], ["Ga", 0.3333, 0.6667, 0.4984], ["Ga", 0.3333, 0.1667, 0.4984], ["Ga", 0.5, 0.5, 0.4984], ["Ga", 0.6667, 0.8333, 0.4984], ["Ga", 0.5, 0.0, 0.4984], ["Ga", 0.6667, 0.3333, 0.4984], ["Ga", 0.8333, 0.6667, 0.4984], ["Ga", 0.8333, 0.1667, 0.4984], ["N", 0.1667, 0.6667, 0.4844], ["N", 0.3333, 1.0, 0.4844], ["N", 0.1667, 0.1667, 0.4844], ["N", 0.3333, 0.5, 0.4844], ["N", 0.5, 0.8333, 0.4844], ["N", 0.5, 0.3333, 0.4844], ["N", 0.6667, 0.6667, 0.4844], ["N", 0.8333, 1.0, 0.4844], ["N", 0.6667, 0.1667, 0.4844], ["N", 0.8333, 0.5, 0.4844], ["N", 0.0, 0.8333, 0.4844], ["N", 1.0, 0.3333, 0.4844], ["Ga", 0.1667, 0.6667, 0.4418], ["Ga", 0.3333, 1.0, 0.4418], ["Ga", 0.1667, 0.1667, 0.4418], ["Ga", 0.3333, 0.5, 0.4418], ["Ga", 0.5, 0.8333, 0.4418], ["Ga", 0.5, 0.3333, 0.4418], ["Ga", 0.6667, 0.6667, 0.4418], ["Ga", 0.8333, 1.0, 0.4418], ["Ga", 0.6667, 0.1667, 0.4418], ["Ga", 0.8333, 0.5, 0.4418], ["Ga", 0.0, 0.8333, 0.4418], ["Ga", 1.0, 0.3333, 0.4418], ["N", 0.0, 0.5, 0.4278], ["N", 0.1667, 0.8333, 0.4278], ["N", 0.0, 0.0, 0.4278], ["N", 0.1667, 0.3333, 0.4278], ["N", 0.3333, 0.6667, 0.4278], ["N", 0.3333, 0.1667, 0.4278], ["N", 0.5, 0.5, 0.4278], ["N", 0.6667, 0.8333, 0.4278], ["N", 0.5, 0.0, 0.4278], ["N", 0.6667, 0.3333, 0.4278], ["N", 0.8333, 0.6667, 0.4278], ["N", 0.8333, 0.1667, 0.4278], ["Ga", 0.0, 0.5, 0.3852], ["Ga", 0.1667, 0.8333, 0.3852], ["Ga", 0.0, 0.0, 0.3852], ["Ga", 0.1667, 0.3333, 0.3852], ["Ga", 0.3333, 0.6667, 0.3852], ["Ga", 0.3333, 0.1667, 0.3852], ["Ga", 0.5, 0.5, 0.3852], ["Ga", 0.6667, 0.8333, 0.3852], ["Ga", 0.5, 0.0, 0.3852], ["Ga", 0.6667, 0.3333, 0.3852], ["Ga", 0.8333, 0.6667, 0.3852], ["Ga", 0.8333, 0.1667, 0.3852], ["N", 0.1667, 0.6667, 0.3712], ["N", 0.3333, 1.0, 0.3712], ["N", 0.1667, 0.1667, 0.3712], ["N", 0.3333, 0.5, 0.3712], ["N", 0.5, 0.8333, 0.3712], ["N", 0.5, 0.3333, 0.3712], ["N", 0.6667, 0.6667, 0.3712], ["N", 0.8333, 1.0, 0.3712], ["N", 0.6667, 0.1667, 0.3712], ["N", 0.8333, 0.5, 0.3712], ["N", 0.0, 0.8333, 0.3712], ["N", 1.0, 0.3333, 0.3712], ["H", 0.3333, 1.0, 0.349], ["H", 0.1667, 0.1667, 0.349], ["H", 0.3333, 0.5, 0.349], ["H", 0.5, 0.8333, 0.349], ["H", 0.6667, 0.6667, 0.349], ["H", 0.6667, 0.1667, 0.349], ["H", 0.8333, 0.5, 0.349], ["H", 0.0, 0.8333, 0.349], ["H", 1.0, 0.3333, 0.349], ["Ga", 0.0043, 0.5067, 0.0008], ["Ga", 0.1681, 0.8361, 0.9982], ["Ga", 0.0051, 0.0053, 0.9982], ["Ga", 0.1732, 0.3379, 0.998], ["Ga", 0.3372, 0.669, 0.0006], ["Ga", 0.338, 0.1711, 0.9999], ["Ga", 0.509, 0.5055, 0.9991], ["Ga", 0.6699, 0.8353, 0.0001], ["Ga", 0.5027, 0.0013, 0.9998], ["Ga", 0.6695, 0.3342, 0.0016], ["Ga", 0.8376, 0.6712, 0.0008], ["Ga", 0.8394, 0.1724, 0.9999], ["N", 0.1711, 0.6712, 0.014], ["N", 0.3356, 0.0025, 0.0131], ["N", 0.171, 0.1722, 0.0136], ["N", 0.3392, 0.5017, 0.0132], ["N", 0.5035, 0.8351, 0.0142], ["N", 0.5043, 0.3381, 0.0139], ["N", 0.6704, 0.6701, 0.0144], ["N", 0.8374, 0.0043, 0.0131], ["N", 0.6701, 0.167, 0.0143], ["N", 0.8355, 0.5032, 0.0147], ["N", 0.0046, 0.8392, 0.0136], ["N", 0.0072, 0.3386, 0.013], ["Ga", 0.1675, 0.6678, 0.0564], ["Ga", 0.3333, 0.0, 0.056], ["Ga", 0.1671, 0.1675, 0.056], ["Ga", 0.334, 0.4997, 0.0561], ["Ga", 0.5006, 0.8336, 0.0566], ["Ga", 0.5002, 0.3341, 0.0565], ["Ga", 0.6669, 0.6669, 0.0567], ["Ga", 0.8343, 0.0006, 0.056], ["Ga", 0.667, 0.1661, 0.0567], ["Ga", 0.8337, 0.5006, 0.0569], ["Ga", 0.0013, 0.8348, 0.0561], ["Ga", 0.0015, 0.334, 0.0561], ["N", 0.0, 0.5, 0.0706], ["N", 0.1667, 0.8333, 0.0706], ["N", 0.0, 0.0, 0.0706], ["N", 0.1667, 0.3333, 0.0706], ["N", 0.3333, 0.6667, 0.0706], ["N", 0.3333, 0.1667, 0.0706], ["N", 0.5, 0.5, 0.0706], ["N", 0.6667, 0.8333, 0.0706], ["N", 0.5, 0.0, 0.0706], ["N", 0.6667, 0.3333, 0.0706], ["N", 0.8333, 0.6667, 0.0706], ["N", 0.8333, 0.1667, 0.0706], ["Ga", 0.0, 0.5, 0.1132], ["Ga", 0.1667, 0.8333, 0.1132], ["Ga", 0.0, 0.0, 0.1132], ["Ga", 0.1667, 0.3333, 0.1132], ["Ga", 0.3333, 0.6667, 0.1132], ["Ga", 0.3333, 0.1667, 0.1132], ["Ga", 0.5, 0.5, 0.1132], ["Ga", 0.6667, 0.8333, 0.1132], ["Ga", 0.5, 0.0, 0.1132], ["Ga", 0.6667, 0.3333, 0.1132], ["Ga", 0.8333, 0.6667, 0.1132], ["Ga", 0.8333, 0.1667, 0.1132], ["N", 0.1667, 0.6667, 0.1272], ["N", 0.3333, 1.0, 0.1272], ["N", 0.1667, 0.1667, 0.1272], ["N", 0.3333, 0.5, 0.1272], ["N", 0.5, 0.8333, 0.1272], ["N", 0.5, 0.3333, 0.1272], ["N", 0.6667, 0.6667, 0.1272], ["N", 0.8333, 1.0, 0.1272], ["N", 0.6667, 0.1667, 0.1272], ["N", 0.8333, 0.5, 0.1272], ["N", 0.0, 0.8333, 0.1272], ["N", 1.0, 0.3333, 0.1272], ["Ga", 0.1667, 0.6667, 0.1698], ["Ga", 0.3333, 1.0, 0.1698], ["Ga", 0.1667, 0.1667, 0.1698], ["Ga", 0.3333, 0.5, 0.1698], ["Ga", 0.5, 0.8333, 0.1698], ["Ga", 0.5, 0.3333, 0.1698], ["Ga", 0.6667, 0.6667, 0.1698], ["Ga", 0.8333, 1.0, 0.1698], ["Ga", 0.6667, 0.1667, 0.1698], ["Ga", 0.8333, 0.5, 0.1698], ["Ga", 0.0, 0.8333, 0.1698], ["Ga", 1.0, 0.3333, 0.1698], ["N", 0.0, 0.5, 0.1838], ["N", 0.1667, 0.8333, 0.1838], ["N", 0.0, 0.0, 0.1838], ["N", 0.1667, 0.3333, 0.1838], ["N", 0.3333, 0.6667, 0.1838], ["N", 0.3333, 0.1667, 0.1838], ["N", 0.5, 0.5, 0.1838], ["N", 0.6667, 0.8333, 0.1838], ["N", 0.5, 0.0, 0.1838], ["N", 0.6667, 0.3333, 0.1838], ["N", 0.8333, 0.6667, 0.1838], ["N", 0.8333, 0.1667, 0.1838], ["Ga", 0.0, 0.5, 0.2265], ["Ga", 0.1667, 0.8333, 0.2265], ["Ga", 0.0, 0.0, 0.2265], ["Ga", 0.1667, 0.3333, 0.2265], ["Ga", 0.3333, 0.6667, 0.2265], ["Ga", 0.3333, 0.1667, 0.2265], ["Ga", 0.5, 0.5, 0.2265], ["Ga", 0.6667, 0.8333, 0.2265], ["Ga", 0.5, 0.0, 0.2265], ["Ga", 0.6667, 0.3333, 0.2265], ["Ga", 0.8333, 0.6667, 0.2265], ["Ga", 0.8333, 0.1667, 0.2265], ["N", 0.1667, 0.6667, 0.2404], ["N", 0.3333, 1.0, 0.2404], ["N", 0.1667, 0.1667, 0.2404], ["N", 0.3333, 0.5, 0.2404], ["N", 0.5, 0.8333, 0.2404], ["N", 0.5, 0.3333, 0.2404], ["N", 0.6667, 0.6667, 0.2404], ["N", 0.8333, 1.0, 0.2404], ["N", 0.6667, 0.1667, 0.2404], ["N", 0.8333, 0.5, 0.2404], ["N", 0.0, 0.8333, 0.2404], ["N", 1.0, 0.3333, 0.2404], ["H", 0.3333, 1.0, 0.2626], ["H", 0.1667, 0.1667, 0.2626], ["H", 0.3333, 0.5, 0.2626], ["H", 0.5, 0.8333, 0.2626], ["H", 0.6667, 0.6667, 0.2626], ["H", 0.6667, 0.1667, 0.2626], ["H", 0.8333, 0.5, 0.2626], ["H", 0.0, 0.8333, 0.2626], ["H", 1.0, 0.3333, 0.2626], ["O", 0.3459, 0.648, 0.9033], ["Ho", 0.6801, 0.0183, 0.9345], ["Ho", 0.3301, 0.8243, 0.9329], ["O", 0.1028, 0.5567, 0.7639], ["Ho", 0.144, 0.55, 0.8735], ["O", 0.5317, 0.529, 0.9572], ["O", 0.6803, 0.8381, 0.9596], ["Hf", 0.9897, 0.5363, 0.8005], ["O", 0.9612, 0.9878, 0.6554], ["O", 0.3123, 0.6913, 0.7081], ["O", 0.9373, 0.6765, 0.7834], ["O", 0.4639, 0.4994, 0.7042], ["Hf", 0.7847, 0.3961, 0.8737], ["O", 0.984, 0.5109, 0.9609], ["Ho", 0.4357, 0.4409, 0.8648], ["O", 0.1029, 0.0517, 0.7689], ["O", 0.7078, 0.9639, 0.8573], ["Ho", 0.6294, 0.2024, 0.7897], ["O", 0.2317, 0.4208, 0.8638], ["O", 0.1967, 0.8232, 0.6529], ["O", 0.0662, 0.2771, 0.7733], ["O", 0.2015, 0.3519, 0.956], ["Ho", 0.2153, 0.9988, 0.8066], ["Ho", 0.5264, 0.3193, 0.9271], ["O", 0.5038, 0.9829, 0.9599], ["O", 0.3281, 0.2993, 0.8253], ["Ho", 0.1188, 0.9406, 0.68], ["Hf", 0.6433, 0.9691, 0.7389], ["O", 0.6914, 0.3383, 0.6521], ["O", 0.5612, 0.6189, 0.903], ["O", 0.9634, 0.4688, 0.9028], ["Hf", 0.3693, 0.5237, 0.9347], ["O", 0.5881, 0.584, 0.7557], ["O", 0.5649, 0.0888, 0.7472], ["O", 0.0081, 0.8922, 0.8412], ["O", 0.018, 0.5436, 0.7066], ["Ho", 0.9573, 0.3577, 0.7411], ["O", 0.3378, 0.6764, 0.6508], ["O", 0.1925, 0.1277, 0.7077], ["O", 0.3128, 0.9843, 0.8463], ["O", 0.9951, 0.4941, 0.6501], ["Hf", 0.8361, 0.3542, 0.938], ["O", 0.5671, 0.3358, 0.8763], ["O", 0.8585, 0.3502, 0.785], ["O", 0.6581, 0.2157, 0.8388], ["O", 0.8426, 0.1946, 0.9587], ["O", 0.6259, 0.3759, 0.7668], ["Hf", 0.1573, 0.2176, 0.7422], ["Hf", 0.1888, 0.1731, 0.9353], ["O", 0.1821, 0.3469, 0.6522], ["Hf", 0.794, 0.9806, 0.6754], ["O", 0.7579, 0.4834, 0.9148], ["O", 0.9016, 0.7896, 0.903], ["Hf", 0.7966, 0.1451, 0.8375], ["Ho", 0.3308, 0.3039, 0.6752], ["O", 0.3401, 0.6592, 0.9603], ["O", 0.3515, 0.355, 0.9115], ["O", 0.8549, 0.0951, 0.7382], ["Ho", 0.9129, 0.0512, 0.7858], ["Ho", 0.3606, 0.0839, 0.7416], ["O", 0.0312, 0.0402, 0.9591], ["Hf", 0.86, 0.4983, 0.679], ["Hf", 0.3703, 0.8452, 0.6756], ["O", 0.8757, 0.5421, 0.8404], ["Ho", 0.8279, 0.7418, 0.7448], ["O", 0.2993, 0.9303, 0.7052], ["Hf", 0.4622, 0.3857, 0.7923], ["Hf", 0.6243, 0.1779, 0.6801], ["O", 0.7196, 0.059, 0.7965], ["Ho", 0.9847, 0.6706, 0.9291], ["Ho", 0.6449, 0.6426, 0.6753], ["O", 0.4136, 0.1698, 0.7898], ["O", 0.3494, 0.0852, 0.907], ["Ho", 0.552, 0.7094, 0.7998], ["O", 0.4987, 0.4746, 0.6485], ["O", 0.4929, 0.682, 0.8458], ["O", 0.5036, 0.2464, 0.7023], ["O", 0.84, 0.6883, 0.9609], ["O", 0.4935, 0.0189, 0.6504], ["O", 0.1447, 0.5589, 0.8251], ["Ho", 0.8351, 0.6988, 0.8216], ["O", 0.7094, 0.2148, 0.9042], ["O", 0.1631, 0.7522, 0.8974], ["Ho", 0.166, 0.5064, 0.6779], ["O", 0.6001, 0.9786, 0.6961], ["O", 0.7421, 0.8376, 0.7089], ["O", 0.0095, 0.8049, 0.7178], ["O", 0.7914, 0.1403, 0.6543], ["O", 0.3606, 0.504, 0.7877], ["O", 0.3484, 0.1935, 0.9599], ["Ho", 0.1656, 0.3636, 0.8197], ["Ho", 0.9083, 0.969, 0.8744], ["O", 0.5124, 0.7905, 0.7582], ["O", 0.922, 0.3316, 0.8553], ["O", 0.8307, 0.6429, 0.6536], ["O", 0.1609, 0.3789, 0.7181], ["O", 0.7316, 0.8858, 0.9064], ["O", 0.1615, 0.819, 0.9582], ["O", 0.3617, 0.3126, 0.7493], ["O", 0.0977, 0.0913, 0.8964], ["O", 0.668, 0.3198, 0.9616], ["O", 0.2824, 0.1228, 0.65], ["Hf", 0.5728, 0.4237, 0.7294], ["O", 0.6648, 0.8272, 0.6504], ["Ho", 0.4962, 0.1, 0.8739], ["Ho", 0.1646, 0.9356, 0.8814], ["Ho", 0.1523, 0.7379, 0.7363], ["O", 0.7887, 0.31, 0.7036], ["O", 0.9741, 0.1359, 0.8296], ["O", 0.5037, 0.9272, 0.899], ["Ho", 0.3776, 0.5737, 0.7401], ["Hf", 0.5443, 0.7816, 0.8827], ["O", 0.25, 0.9011, 0.769], ["Hf", 0.7288, 0.7246, 0.9316], ["O", 0.7825, 0.8201, 0.788], ["O", 0.6025, 0.5408, 0.8186], ["O", 0.7469, 0.5594, 0.7085]]}, "structure_after_r2scan": {"lattice_angstrom": [[9.567, 5.524, 0.0], [-9.567, 5.524, 0.0], [0.0, 0.0, 45.875]], "sites_fractional": [["Ga", 0.9958, 0.4961, 0.6105], ["Ga", 0.1693, 0.8278, 0.6128], ["Ga", 0.9938, 1.0, 0.615], ["Ga", 0.1646, 0.3321, 0.6125], ["Ga", 0.3326, 0.6642, 0.6111], ["Ga", 0.3229, 0.1545, 0.6116], ["Ga", 0.4959, 0.4921, 0.6099], ["Ga", 0.664, 0.8321, 0.6116], ["Ga", 0.498, 0.0024, 0.6108], ["Ga", 0.6638, 0.3315, 0.6124], ["Ga", 0.8324, 0.663, 0.6135], ["Ga", 0.8269, 0.1641, 0.615], ["N", 0.1641, 0.6616, 0.5973], ["N", 0.3292, 0.9937, 0.5968], ["N", 0.1588, 0.1629, 0.5983], ["N", 0.3314, 0.498, 0.5972], ["N", 0.4989, 0.8339, 0.598], ["N", 0.4945, 0.3228, 0.5977], ["N", 0.6662, 0.665, 0.5985], ["N", 0.8305, 0.0, 0.599], ["N", 0.6663, 0.167, 0.5981], ["N", 0.8292, 0.4978, 0.5977], ["N", 0.0003, 0.8335, 0.6008], ["N", 0.9946, 0.3272, 0.5989], ["Ga", 0.1665, 0.6665, 0.555], ["Ga", 0.3327, 0.9993, 0.5548], ["Ga", 0.1651, 0.1661, 0.5556], ["Ga", 0.3326, 0.4996, 0.5549], ["Ga", 0.5, 0.8336, 0.5552], ["Ga", 0.4994, 0.3312, 0.5552], ["Ga", 0.6673, 0.6668, 0.5555], ["Ga", 0.8338, 0.001, 0.5559], ["Ga", 0.6675, 0.1672, 0.5554], ["Ga", 0.8325, 0.4999, 0.5552], ["Ga", 0.0004, 0.834, 0.5565], ["Ga", 0.999, 0.3317, 0.5558], ["N", 0.0, 0.5, 0.541], ["N", 0.1667, 0.8333, 0.541], ["N", 0.0, 0.0, 0.541], ["N", 0.1667, 0.3333, 0.541], ["N", 0.3333, 0.6667, 0.541], ["N", 0.3333, 0.1667, 0.541], ["N", 0.5, 0.5, 0.541], ["N", 0.6667, 0.8333, 0.541], ["N", 0.5, 0.0, 0.541], ["N", 0.6667, 0.3333, 0.541], ["N", 0.8333, 0.6667, 0.541], ["N", 0.8333, 0.1667, 0.541], ["Ga", 0.0, 0.5, 0.4984], ["Ga", 0.1667, 0.8333, 0.4984], ["Ga", 0.0, 0.0, 0.4984], ["Ga", 0.1667, 0.3333, 0.4984], ["Ga", 0.3333, 0.6667, 0.4984], ["Ga", 0.3333, 0.1667, 0.4984], ["Ga", 0.5, 0.5, 0.4984], ["Ga", 0.6667, 0.8333, 0.4984], ["Ga", 0.5, 0.0, 0.4984], ["Ga", 0.6667, 0.3333, 0.4984], ["Ga", 0.8333, 0.6667, 0.4984], ["Ga", 0.8333, 0.1667, 0.4984], ["N", 0.1667, 0.6667, 0.4844], ["N", 0.3333, 1.0, 0.4844], ["N", 0.1667, 0.1667, 0.4844], ["N", 0.3333, 0.5, 0.4844], ["N", 0.5, 0.8333, 0.4844], ["N", 0.5, 0.3333, 0.4844], ["N", 0.6667, 0.6667, 0.4844], ["N", 0.8333, 1.0, 0.4844], ["N", 0.6667, 0.1667, 0.4844], ["N", 0.8333, 0.5, 0.4844], ["N", 0.0, 0.8333, 0.4844], ["N", 1.0, 0.3333, 0.4844], ["Ga", 0.1667, 0.6667, 0.4418], ["Ga", 0.3333, 1.0, 0.4418], ["Ga", 0.1667, 0.1667, 0.4418], ["Ga", 0.3333, 0.5, 0.4418], ["Ga", 0.5, 0.8333, 0.4418], ["Ga", 0.5, 0.3333, 0.4418], ["Ga", 0.6667, 0.6667, 0.4418], ["Ga", 0.8333, 1.0, 0.4418], ["Ga", 0.6667, 0.1667, 0.4418], ["Ga", 0.8333, 0.5, 0.4418], ["Ga", 0.0, 0.8333, 0.4418], ["Ga", 1.0, 0.3333, 0.4418], ["N", 0.0, 0.5, 0.4278], ["N", 0.1667, 0.8333, 0.4278], ["N", 0.0, 0.0, 0.4278], ["N", 0.1667, 0.3333, 0.4278], ["N", 0.3333, 0.6667, 0.4278], ["N", 0.3333, 0.1667, 0.4278], ["N", 0.5, 0.5, 0.4278], ["N", 0.6667, 0.8333, 0.4278], ["N", 0.5, 0.0, 0.4278], ["N", 0.6667, 0.3333, 0.4278], ["N", 0.8333, 0.6667, 0.4278], ["N", 0.8333, 0.1667, 0.4278], ["Ga", 0.0, 0.5, 0.3852], ["Ga", 0.1667, 0.8333, 0.3852], ["Ga", 0.0, 0.0, 0.3852], ["Ga", 0.1667, 0.3333, 0.3852], ["Ga", 0.3333, 0.6667, 0.3852], ["Ga", 0.3333, 0.1667, 0.3852], ["Ga", 0.5, 0.5, 0.3852], ["Ga", 0.6667, 0.8333, 0.3852], ["Ga", 0.5, 0.0, 0.3852], ["Ga", 0.6667, 0.3333, 0.3852], ["Ga", 0.8333, 0.6667, 0.3852], ["Ga", 0.8333, 0.1667, 0.3852], ["N", 0.1667, 0.6667, 0.3712], ["N", 0.3333, 1.0, 0.3712], ["N", 0.1667, 0.1667, 0.3712], ["N", 0.3333, 0.5, 0.3712], ["N", 0.5, 0.8333, 0.3712], ["N", 0.5, 0.3333, 0.3712], ["N", 0.6667, 0.6667, 0.3712], ["N", 0.8333, 1.0, 0.3712], ["N", 0.6667, 0.1667, 0.3712], ["N", 0.8333, 0.5, 0.3712], ["N", 0.0, 0.8333, 0.3712], ["N", 1.0, 0.3333, 0.3712], ["H", 0.3333, 1.0, 0.349], ["H", 0.1667, 0.1667, 0.349], ["H", 0.3333, 0.5, 0.349], ["H", 0.5, 0.8333, 0.349], ["H", 0.6667, 0.6667, 0.349], ["H", 0.6667, 0.1667, 0.349], ["H", 0.8333, 0.5, 0.349], ["H", 0.0, 0.8333, 0.349], ["H", 1.0, 0.3333, 0.349], ["Ga", 0.0036, 0.5073, 0.0], ["Ga", 0.1678, 0.8361, 0.9985], ["Ga", 0.0084, 0.0063, 0.9976], ["Ga", 0.1736, 0.3367, 0.9977], ["Ga", 0.3365, 0.6689, 0.0006], ["Ga", 0.3393, 0.1728, 0.9994], ["Ga", 0.5086, 0.5062, 0.999], ["Ga", 0.6702, 0.8374, 0.9987], ["Ga", 0.5003, 0.0002, 0.9992], ["Ga", 0.6706, 0.3374, 0.0023], ["Ga", 0.8359, 0.6731, 0.0003], ["Ga", 0.8377, 0.1716, 0.9992], ["N", 0.1704, 0.6707, 0.0139], ["N", 0.3354, 0.0033, 0.013], ["N", 0.1723, 0.1728, 0.0135], ["N", 0.3385, 0.5015, 0.0131], ["N", 0.504, 0.8358, 0.0138], ["N", 0.5046, 0.3396, 0.0142], ["N", 0.6696, 0.6723, 0.0139], ["N", 0.839, 0.0051, 0.0122], ["N", 0.6689, 0.1669, 0.0137], ["N", 0.8376, 0.5068, 0.0145], ["N", 0.004, 0.8391, 0.0134], ["N", 0.0063, 0.3384, 0.0121], ["Ga", 0.1672, 0.6676, 0.0564], ["Ga", 0.3334, 0.0003, 0.0559], ["Ga", 0.1672, 0.1675, 0.0559], ["Ga", 0.3338, 0.4995, 0.056], ["Ga", 0.5009, 0.8338, 0.0563], ["Ga", 0.4999, 0.3343, 0.0566], ["Ga", 0.6668, 0.6674, 0.0564], ["Ga", 0.8344, 0.0005, 0.0556], ["Ga", 0.6668, 0.1659, 0.0564], ["Ga", 0.8342, 0.5016, 0.0568], ["Ga", 0.001, 0.8347, 0.056], ["Ga", 0.0014, 0.334, 0.0557], ["N", 0.0, 0.5, 0.0706], ["N", 0.1667, 0.8333, 0.0706], ["N", 0.0, 0.0, 0.0706], ["N", 0.1667, 0.3333, 0.0706], ["N", 0.3333, 0.6667, 0.0706], ["N", 0.3333, 0.1667, 0.0706], ["N", 0.5, 0.5, 0.0706], ["N", 0.6667, 0.8333, 0.0706], ["N", 0.5, 0.0, 0.0706], ["N", 0.6667, 0.3333, 0.0706], ["N", 0.8333, 0.6667, 0.0706], ["N", 0.8333, 0.1667, 0.0706], ["Ga", 0.0, 0.5, 0.1132], ["Ga", 0.1667, 0.8333, 0.1132], ["Ga", 0.0, 0.0, 0.1132], ["Ga", 0.1667, 0.3333, 0.1132], ["Ga", 0.3333, 0.6667, 0.1132], ["Ga", 0.3333, 0.1667, 0.1132], ["Ga", 0.5, 0.5, 0.1132], ["Ga", 0.6667, 0.8333, 0.1132], ["Ga", 0.5, 0.0, 0.1132], ["Ga", 0.6667, 0.3333, 0.1132], ["Ga", 0.8333, 0.6667, 0.1132], ["Ga", 0.8333, 0.1667, 0.1132], ["N", 0.1667, 0.6667, 0.1272], ["N", 0.3333, 1.0, 0.1272], ["N", 0.1667, 0.1667, 0.1272], ["N", 0.3333, 0.5, 0.1272], ["N", 0.5, 0.8333, 0.1272], ["N", 0.5, 0.3333, 0.1272], ["N", 0.6667, 0.6667, 0.1272], ["N", 0.8333, 1.0, 0.1272], ["N", 0.6667, 0.1667, 0.1272], ["N", 0.8333, 0.5, 0.1272], ["N", 0.0, 0.8333, 0.1272], ["N", 1.0, 0.3333, 0.1272], ["Ga", 0.1667, 0.6667, 0.1698], ["Ga", 0.3333, 1.0, 0.1698], ["Ga", 0.1667, 0.1667, 0.1698], ["Ga", 0.3333, 0.5, 0.1698], ["Ga", 0.5, 0.8333, 0.1698], ["Ga", 0.5, 0.3333, 0.1698], ["Ga", 0.6667, 0.6667, 0.1698], ["Ga", 0.8333, 1.0, 0.1698], ["Ga", 0.6667, 0.1667, 0.1698], ["Ga", 0.8333, 0.5, 0.1698], ["Ga", 0.0, 0.8333, 0.1698], ["Ga", 1.0, 0.3333, 0.1698], ["N", 0.0, 0.5, 0.1838], ["N", 0.1667, 0.8333, 0.1838], ["N", 0.0, 0.0, 0.1838], ["N", 0.1667, 0.3333, 0.1838], ["N", 0.3333, 0.6667, 0.1838], ["N", 0.3333, 0.1667, 0.1838], ["N", 0.5, 0.5, 0.1838], ["N", 0.6667, 0.8333, 0.1838], ["N", 0.5, 0.0, 0.1838], ["N", 0.6667, 0.3333, 0.1838], ["N", 0.8333, 0.6667, 0.1838], ["N", 0.8333, 0.1667, 0.1838], ["Ga", 0.0, 0.5, 0.2265], ["Ga", 0.1667, 0.8333, 0.2265], ["Ga", 0.0, 0.0, 0.2265], ["Ga", 0.1667, 0.3333, 0.2265], ["Ga", 0.3333, 0.6667, 0.2265], ["Ga", 0.3333, 0.1667, 0.2265], ["Ga", 0.5, 0.5, 0.2265], ["Ga", 0.6667, 0.8333, 0.2265], ["Ga", 0.5, 0.0, 0.2265], ["Ga", 0.6667, 0.3333, 0.2265], ["Ga", 0.8333, 0.6667, 0.2265], ["Ga", 0.8333, 0.1667, 0.2265], ["N", 0.1667, 0.6667, 0.2404], ["N", 0.3333, 1.0, 0.2404], ["N", 0.1667, 0.1667, 0.2404], ["N", 0.3333, 0.5, 0.2404], ["N", 0.5, 0.8333, 0.2404], ["N", 0.5, 0.3333, 0.2404], ["N", 0.6667, 0.6667, 0.2404], ["N", 0.8333, 1.0, 0.2404], ["N", 0.6667, 0.1667, 0.2404], ["N", 0.8333, 0.5, 0.2404], ["N", 0.0, 0.8333, 0.2404], ["N", 1.0, 0.3333, 0.2404], ["H", 0.3333, 1.0, 0.2626], ["H", 0.1667, 0.1667, 0.2626], ["H", 0.3333, 0.5, 0.2626], ["H", 0.5, 0.8333, 0.2626], ["H", 0.6667, 0.6667, 0.2626], ["H", 0.6667, 0.1667, 0.2626], ["H", 0.8333, 0.5, 0.2626], ["H", 0.0, 0.8333, 0.2626], ["H", 1.0, 0.3333, 0.2626], ["O", 0.3351, 0.6396, 0.9041], ["Ho", 0.6638, 0.0186, 0.9322], ["Ho", 0.3195, 0.8139, 0.9324], ["O", 0.0829, 0.5507, 0.7643], ["Ho", 0.1471, 0.5516, 0.8746], ["O", 0.528, 0.5286, 0.9572], ["O", 0.6784, 0.8471, 0.9578], ["Hf", 0.9636, 0.5255, 0.7994], ["O", 0.9581, 0.9875, 0.6571], ["O", 0.3009, 0.687, 0.7086], ["O", 0.9174, 0.6711, 0.7838], ["O", 0.4543, 0.4994, 0.7039], ["Hf", 0.7682, 0.3994, 0.8744], ["O", 0.9822, 0.5108, 0.9598], ["Ho", 0.4084, 0.4301, 0.8639], ["O", 0.1002, 0.0518, 0.7686], ["O", 0.6715, 0.8918, 0.845], ["Ho", 0.6054, 0.1902, 0.7835], ["O", 0.1971, 0.3946, 0.8639], ["O", 0.1935, 0.8207, 0.6531], ["O", 0.0462, 0.2645, 0.7728], ["O", 0.2039, 0.3456, 0.956], ["Ho", 0.2147, 0.9984, 0.8053], ["Ho", 0.5303, 0.3168, 0.9277], ["O", 0.4914, 0.9739, 0.9593], ["O", 0.3135, 0.2978, 0.824], ["Ho", 0.1112, 0.9342, 0.6795], ["Hf", 0.6396, 0.9622, 0.7408], ["O", 0.6836, 0.332, 0.6536], ["O", 0.5592, 0.6229, 0.9012], ["O", 0.9479, 0.4353, 0.8984], ["Hf", 0.3645, 0.5172, 0.9356], ["O", 0.5694, 0.5753, 0.7564], ["O", 0.5462, 0.0787, 0.7428], ["O", 0.9832, 0.8918, 0.8406], ["O", 0.0087, 0.5385, 0.7068], ["Ho", 0.9469, 0.3553, 0.7401], ["O", 0.3355, 0.6748, 0.6515], ["O", 0.1857, 0.1218, 0.7073], ["O", 0.2823, 0.9771, 0.8476], ["O", 0.989, 0.4924, 0.6507], ["Hf", 0.8313, 0.3506, 0.9376], ["O", 0.5569, 0.3285, 0.8732], ["O", 0.8349, 0.3382, 0.7852], ["O", 0.5484, 0.0828, 0.8255], ["O", 0.8318, 0.1887, 0.9577], ["O", 0.6128, 0.3776, 0.7667], ["Hf", 0.1348, 0.2101, 0.7396], ["Hf", 0.1966, 0.1645, 0.9326], ["O", 0.1796, 0.3482, 0.6527], ["Hf", 0.7963, 0.988, 0.6796], ["O", 0.761, 0.4918, 0.9138], ["O", 0.901, 0.7978, 0.9035], ["Hf", 0.7247, 0.0829, 0.8303], ["Ho", 0.3258, 0.3011, 0.6746], ["O", 0.3347, 0.6553, 0.9604], ["O", 0.3539, 0.3549, 0.9107], ["O", 0.8629, 0.0929, 0.7286], ["Ho", 0.9142, 0.0416, 0.7868], ["Ho", 0.3346, 0.0766, 0.7398], ["O", 0.0463, 0.0371, 0.9586], ["Hf", 0.8503, 0.4945, 0.6792], ["Hf", 0.3685, 0.8435, 0.6762], ["O", 0.8492, 0.5286, 0.8394], ["Ho", 0.812, 0.7323, 0.7444], ["O", 0.2876, 0.9233, 0.7049], ["Hf", 0.4491, 0.3889, 0.7907], ["Hf", 0.6125, 0.1716, 0.683], ["O", 0.714, 0.0474, 0.7844], ["Ho", 0.9764, 0.6738, 0.9311], ["Ho", 0.6385, 0.6439, 0.6755], ["O", 0.3971, 0.1706, 0.7864], ["O", 0.3207, 0.0776, 0.907], ["Ho", 0.5338, 0.7088, 0.8023], ["O", 0.4957, 0.4712, 0.6491], ["O", 0.4293, 0.6474, 0.8467], ["O", 0.4871, 0.242, 0.7026], ["O", 0.8318, 0.6956, 0.9604], ["O", 0.4898, 0.0196, 0.6511], ["O", 0.1, 0.5264, 0.8276], ["Ho", 0.8159, 0.6957, 0.821], ["O", 0.6599, 0.2114, 0.9122], ["O", 0.1467, 0.7419, 0.8983], ["Ho", 0.16, 0.5063, 0.678], ["O", 0.5941, 0.974, 0.6966], ["O", 0.7228, 0.8249, 0.7117], ["O", 0.0005, 0.8011, 0.7181], ["O", 0.7934, 0.1397, 0.6558], ["O", 0.3441, 0.5056, 0.7881], ["O", 0.359, 0.1984, 0.9597], ["Ho", 0.1504, 0.3598, 0.8179], ["Ho", 0.9015, 0.987, 0.8707], ["O", 0.4993, 0.7845, 0.7591], ["O", 0.7636, 0.2237, 0.86], ["O", 0.8251, 0.6427, 0.6544], ["O", 0.1476, 0.3801, 0.7183], ["O", 0.7231, 0.8967, 0.9021], ["O", 0.1571, 0.8134, 0.9586], ["O", 0.3415, 0.3148, 0.7484], ["O", 0.0846, 0.0889, 0.895], ["O", 0.6775, 0.3422, 0.9626], ["O", 0.277, 0.1195, 0.6502], ["Hf", 0.557, 0.4197, 0.7287], ["O", 0.6673, 0.8314, 0.6525], ["Ho", 0.4761, 0.0954, 0.8721], ["Ho", 0.136, 0.922, 0.8817], ["Ho", 0.1432, 0.7327, 0.7353], ["O", 0.7757, 0.3105, 0.7057], ["O", 0.9369, 0.1347, 0.8293], ["O", 0.4901, 0.9208, 0.8957], ["Ho", 0.3689, 0.5705, 0.7403], ["Hf", 0.5269, 0.7697, 0.8801], ["O", 0.2404, 0.8947, 0.7684], ["Hf", 0.7284, 0.7369, 0.9293], ["O", 0.7689, 0.8144, 0.7868], ["O", 0.5839, 0.5453, 0.8191], ["O", 0.7341, 0.5555, 0.7087]]}, "definitions": "The barrier for holes is the channel's valence edge less the insulator's, and that for electrons is the insulator's conduction edge less the channel's. By our own rule, the glass's valence edge passes over one filled level for every 20 anions, which in oxides usually puts it 0.2 to 0.7 eV under the highest, and with nitrogen can put it further. Its conduction edge passes over up to as many empty levels that are spread over fewer than ten atoms.", "run_times": ["r²SCAN and HSE06 on the channel's crystal in our DFT code (4 atoms): 11 s on 16 vCPUs (Intel Xeon).", "melt, quench and vibrations of the glass with PET-MAD, 6 runs (100 atoms): 1,640 to 2,567 s each on 4 vCPUs (AMD EPYC).", "r²SCAN relaxation of the glass in our DFT code, 6 runs (100 atoms): 196 to 1,130 s each on 16 vCPUs (Intel Xeon).", "levels of the glass in our DFT code, once with HSE06 and twice with dielectric-dependent PBE0, 6 runs (100 atoms): 489 to 712 s each on 16 vCPUs (AMD EPYC, Intel Xeon).", "melt and quench of the insulator on the channel with PET-MAD, 10 runs (285 atoms): 786 to 1,831 s each on 16 vCPUs (AMD EPYC, Intel Xeon).", "r²SCAN relaxation of the stack in our DFT code, 10 runs (375 atoms): 547 to 1,899 s each on 16 vCPUs (AMD EPYC, Intel Xeon)."]}